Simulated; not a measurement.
{"step": "cyclo[C(CCH3)CCHCHCH]* → cyclo[C(CCH2)CCHCHCH]* + H*", "face": "NiSi₂(111)", "about": "Part of a network of reactions for the thermal atomic layer deposition of NiSi2 on itself. The slab was cut from the crystal at rev-vdW-DF2's lattice (a = 5.437 Å), and is 10.9 Å thick, with its lowest 50% of atoms held and Si outermost. In rev-vdW-DF2 it had the lowest surface energy of 18 endings of 9 low-index faces that aren't polar, each in its smallest cell, at chemical potentials midway between those of the film's equilibria with its two neighbouring solids. In rev-vdW-DF2's tests of this slab with Cl, CO and an adatom, a finer k-mesh than the energies' moved an energy of adsorption by up to 0.02 eV (2.5%), a wider cell (where the site was the same) by 0.009 eV (1.1%), and more held layers by 0.01 eV (1.2%), where the percentages are of those energies' mean size.", "method": "Plane-wave PAW DFT in our DFT code. rev-vdW-DF2 made the structures and vibrations, from starts that learned potentials proposed, and r²SCAN+rVV10, optB88-vdW and RPBE are single points on those structures. optB88-vdW is close kin to rev-vdW-DF2, so their agreement shows little, and RPBE has no dispersion, so it binds large fragments too weakly. A star marks what is adsorbed. Each fragment is alone in its cell on a clean face, where a film that grows is crowded and rough. Energies are electronic, with no zero-point energy unless they say so. The slab is Ni36Si72, with its lowest 54 atoms held, in a cell of 1.15 nm² by 30 Å, with a dipole correction. Its k-mesh is 2×2 shifted for structures and 3×3 shifted for energies, which are extrapolated from a Gaussian smearing of 0.2 eV. Each energy had a search for lower electronic states. rev-vdW-DF2's also tested for a magnet, and the other methods have spin only where it found one. Wavenumbers are with the slab held still, so by the reduced mass the stretch of a bond to one of its atoms is too low, by up to about half where that atom is much the lighter. Reactants and products are each at their lowest found, and apart, from runs that aren't among those timed here. Atoms count as bonded within 1.22 times the sum of their covalent radii plus 0.1 Å, and hollows of different stacking aren't told apart.", "search": "The learned potential PET-MAD began 18 scans and 40 guesses with the bonds half made, and refined the lowest, which it also tried at 24 other places. Another learned potential climbed from 32 copies of the lowest tops. DFT tried 3 of the lowest paths, and a lower one may exist. Moves between sites and conformers are taken to be faster than the step. One calculator jumped between all these structures, which is the likely cause of any warning on its trajectory's energy.", "known_errors": ["Against 15 barriers of small molecules on Ru, Rh, Ir and NiAl, derived from measurements (three are those of functionals that match molecular beams, one of them RPBE), the mean absolute error was 0.41 eV (46% of the mean size) in rev-vdW-DF2, 0.50 (55%) in r²SCAN+rVV10, 0.35 (39%) in optB88-vdW and 0.16 (18%) in RPBE. On average rev-vdW-DF2 put the 7 from the gas 0.56 eV (77%) too low, the 5 splittings on the surface 0.29 eV (31%) too low and the 3 recombinations 0.28 eV (22%) too high. In rev-vdW-DF2, 29 differences between them of over 0.2 eV (0.87 on average) were 58% off, and 86% had the right sign. So rev-vdW-DF2 missed our pass mark (0.2 eV and 25%, with differences under 50% off and 85% right in sign). RPBE met it. Trends between faces are barely tested. No measured case had a halogen, a precursor or a large ligand, or was on Mo or a silicide.", "A random 162 steps were searched again on PET-MAD alone, about three times as hard and from another seed. In rev-vdW-DF2 its top was over 0.1 eV lower (about 14% of a typical barrier) in 24, and that much higher in 11. Only 10 of the lower ones were converged saddles that lead to the products, and those were at most 0.5 eV lower.", "As a test of the program alone, VASP made r²SCAN+rVV10 single points on the same structures for 1099 steps of smaller fragments without spin. Its barriers differed from our DFT code's by a mean 0.004 eV (0.6% of their mean size), and by at most 0.03."], "outcome": "The top is a saddle that was converged on DFT's forces, with a negative curvature along its mode. DFT relaxations from its two sides gave the structures before and after it. Those could stop at 0.05 eV/Å, so either may be a shelf and no true minimum.", "top_above_the_reactants_eV": {"rev-vdW-DF2": 1.18, "r²SCAN+rVV10": 1.22, "optB88-vdW": 1.21, "RPBE": 1.28, "range": "0.10 eV, 8% of their mean size (0.04 eV without RPBE)"}, "reaction_energy_eV": {"rev-vdW-DF2": 0.5, "r²SCAN+rVV10": 0.45, "optB88-vdW": 0.46, "RPBE": 0.55, "range": "0.10 eV, 20% of their mean size (0.05 eV without RPBE)", "signs": "agree"}, "rates": {"about": "By transition-state theory, at kT/h over the highest in free energy of the top and the two sides, with no tunnelling, diffusion or count of equivalent paths. Where two fragments meet, a constant is per site, and is to be multiplied by both coverages. The adsorbate's atoms vibrate harmonically on a rigid slab, with imaginary modes and those under 50 cm⁻¹ raised to that, which understates the entropy of what is loosely bound.", "°C": [200, 300, 400], "forward": {"rev-vdW-DF2_zero_point_change_to_the_top_eV": -0.16, "rev-vdW-DF2_prefactor_over_the_top_at_300_°C_per_s": "2.0e+12", "log10_rate_constant_per_s": {"rev-vdW-DF2": [1.4, 3.4, 4.7], "r²SCAN+rVV10": [1.0, 3.0, 4.4], "optB88-vdW": [1.1, 3.1, 4.5], "RPBE": [0.4, 2.5, 4.0], "range": [1.0, 0.9, 0.7], "range_without_RPBE": [0.4, 0.4, 0.3]}}, "backward": {"rev-vdW-DF2_zero_point_change_to_the_top_eV": -0.06, "rev-vdW-DF2_prefactor_over_the_top_at_300_°C_per_s": "2.5e+12", "log10_rate_constant_per_s": {"rev-vdW-DF2": [5.8, 6.9, 7.8], "r²SCAN+rVV10": [4.8, 6.2, 7.1], "optB88-vdW": [5.1, 6.3, 7.3], "RPBE": [5.2, 6.5, 7.4], "range": [1.0, 0.7, 0.7], "range_without_RPBE": [1.0, 0.7, 0.7]}}}, "in_rev-vdW-DF2": {"apart": {"cyclo[C(CCH3)CCHCHCH]*": "C to 1 Si (×2); C to 1 Ni and 1 Si", "cyclo[C(CCH2)CCHCHCH]*": "C to 1 Si (×2); C to 1 Ni and 1 Si", "H*": "H to 1 Si"}, "along_the_path": {"before": {"eV_against_the_top_on_the_structures_mesh": -1.16, "parting_C1–H2_Å": 1.1, "bonded": "C to 1 Si (×2); C to 1 Ni and 1 Si"}, "top": {"eV_against_the_top_on_the_structures_mesh": 0.0, "parting_C1–H2_Å": 1.44, "bonded": "H to 1 Si; C to 1 Si (×2); C to 1 Ni and 1 Si"}, "after": {"eV_against_the_top_on_the_structures_mesh": -0.66, "parting_C1–H2_Å": 3.23, "bonded": "H to 1 Si; C to 1 Si (×2); C to 1 Ni and 1 Si"}}, "at_the_top": {"bonds_to_the_slab_Å": {"H2–Si(s)": [1.75], "C5–Si(s)": [1.88], "C7–Si(s)": [1.94], "C7–Ni(s)": [2.11], "C8–Si(s)": [2.06]}, "own_bonds_Å": {"C1–C5": 1.4, "C5–C6": 1.44, "C6–C7": 1.44, "C7–C8": 1.51, "C8–C10": 1.45, "C6–C12": 1.43, "C10–C12": 1.38}, "bader_charge_e": -1.91, "bader_charges_e": {"C1": -0.04, "C5": -0.68, "C6": -0.01, "C7": -0.74, "C8": -0.43, "C10": -0.03, "C12": -0.03}, "work_function_eV": {"clean": 4.74, "with_it": 4.12}, "d_band_centre_of_the_bonded_atoms_when_clean_eV": -2.67, "largest_move_of_a_slab_atom_Å": 0.21, "wavenumbers_cm-1": "1080i 94 133 182 217 266 280 316 321 435 531 595 609 627 711 768 806 864 899 906 928 984 1027 1060 1077 1118 1170 1223 1228 1269 1348 1395 1453 1485 2947 3000 3039 3106 3125", "structure_Å": "C1 0.00 0.00 2.34; H2 0.38 1.16 1.58; H3 0.99 -0.45 2.18; H4 -0.15 0.45 3.33; C5 -1.11 -0.55 1.69; C6 -2.48 -0.33 2.06; C7 -3.45 0.31 1.22; C8 -4.79 -0.16 1.74; H9 -5.65 0.51 1.73; C10 -4.51 -0.89 2.96; H11 -5.27 -1.33 3.60; C12 -3.15 -0.98 3.15; H13 -2.63 -1.53 3.93; Si(s) 0.70 1.96 0.05; Si(s) -1.11 -1.29 -0.04; Ni(s) -3.16 -0.28 -0.79; Si(s) -3.21 1.90 0.13; Si(s) -5.15 -1.27 0.04"}}, "run_times": ["a search for a fragment's poses with the learned potential PET-MAD (121 atoms): 1,211 s on 16 vCPUs (AMD EPYC).", "a search for a step's saddles with the learned potential PET-MAD (121 atoms): 1,795 s on 16 vCPUs (AMD EPYC).", "rev-vdW-DF2 search for a saddle and its ends in our DFT code, with the learned potential PET-MAD choosing the steps (121 atoms): 1,017 s on 16 vCPUs (AMD EPYC).", "rev-vdW-DF2 relaxation of a slab in our DFT code (108 atoms): 33 s on 16 vCPUs (AMD EPYC).", "rev-vdW-DF2 single point on a slab in our DFT code, with a search for lower electronic states, 3 runs (108 to 121 atoms): 26 to 335 s each on 16 vCPUs (AMD EPYC).", "r²SCAN+rVV10 single point on a slab in our DFT code, with a search for lower electronic states, 2 runs (108 to 121 atoms): 154 to 311 s each on 16 vCPUs (AMD EPYC, Intel Xeon).", "optB88-vdW single point on a slab in our DFT code, with a search for lower electronic states, 2 runs (108 to 121 atoms): 47 to 99 s each on 16 vCPUs (AMD EPYC, Intel Xeon).", "RPBE single point on a slab in our DFT code, with a search for lower electronic states, 2 runs (108 to 121 atoms): 34 to 50 s each on 16 vCPUs (AMD EPYC).", "searches for saddles and their ends with a learned potential, and not DFT (121 atoms): 22 s on one shared H100.", "rev-vdW-DF2 force constants of an adsorbate by finite differences in our DFT code, 3 runs (121 atoms): 435 to 788 s each on 16 vCPUs (AMD EPYC, Intel Xeon)."]}